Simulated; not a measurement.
{"formula": "Ba3SiO5", "space_group": "I4/mcm", "property": "point defect", "of": {"defect": "La on Ba's site", "site": ["Ba", "8h", 0.1824, 0.6824, 0]}, "method": {"name": "HSE06 supercell at one k-point, with the atoms held where r²SCAN left them after a search in PBEsol, and corrected for its size", "program": "VASP 6.6.1, with our DFT code for the band gap and the permittivities, and pydefect 0.10.1 for the correction", "known_error": "Twenty donors' levels were 0.13 eV from measured ones on average, but the eight deeper than 0.1 eV were 0.3 off and the worst 1.2."}, "notes": ["Charges from +1 to −1 were calculated, in a supercell of 72 atoms whose images lie 10.3 Å apart. There, at one mean-value k-point, away from Γ, VASP relaxed nine defect structures with PBEsol, and then, with r²SCAN, the best at each charge that the defect held. A relaxation stops, often at its first step in the second functional, once it is predicted to gain under 4 meV more in the first or 8 meV in the second, and that gain is counted. One that runs out of steps may have up to 50 meV left. The size correction (after Kumagai and Oba) uses a static permittivity of 20 to 28 by axis. Of two sites it is on the one that is lowest at a charge of +1, by 0.60 eV in PBEsol. Its other charges were started only there, and on another site its levels may differ.", "Where La has a partly filled d or f shell, its levels are less sure, since its structures and spins are r²SCAN's, and a hybrid too can misplace such a shell.", "Only the nearest neighbours are listed, so longer bonds may be left out.", "The remaining notes are on the crystal's structure and ground state.", "The gap in r²SCAN is typically 20 to 30% too narrow, by our tests."], "caution": "Some of these results are doubtful; see the notes after them.", "values": {"host_band_gap_eV": 5.01, "stable_charges": null, "transition_levels": [{"charges": "+1/0", "above_valence_band_eV": null, "below_conduction_band_eV": null}]}, "structure": {"cell": {"a": 7.299, "c": 11.273}, "sites": [["Ba", "4a", 0, 0, 0.25], ["Ba", "8h", 0.1824, 0.6824, 0], ["Si", "4b", 0, 0.5, 0.25], ["O", "4c", 0, 0, 0], ["O", "16l", 0.1272, 0.6272, 0.3373]], "relaxed_in": "r²SCAN", "starting_structure": "a measured one from the Crystallography Open Database"}, "ground_state": {"method": "r²SCAN", "program": "our DFT code", "energy_above_hull_meV_per_atom": 0, "magnetic_order": "none"}, "notes_on_the_results": {"notes": ["VASP then ran HSE06 on three of the defect's structures and on the perfect cell, with the atoms held. Those are the states that were stable in r²SCAN or might become so, and the hybrid hasn't tested any other charge. The valence-band top is the perfect cell's highest level, moved by r²SCAN's step from its k-point to the true top, and the gap of 5.0 eV is HSE06's by our DFT code.", "The study in r²SCAN has these doubts. At a charge of 0 the electron settles on La, whose empty 4f levels r²SCAN puts too low, so that charge's energy and levels aren't settled. The hybrid ran only on its structures, so a level beside a charge of 0 isn't settled here either.", "As the Fermi level rises through the gap, the defect's charge seems to go from +1 to 0. (+1/0) isn't settled: at a charge of 0, the study in r²SCAN, with self-interaction taken out, traps its electron, and the hybrid binds it less than that study does, and by under 0.6 eV if at all, on a structure from that study. It isn't known whether the defect can turn negative.", "Counting from the valence-band top, the study from r²SCAN's energies, in the same gap, has (+1/0) at 4.09 eV. That study's energy at a charge of 0 isn't plain r²SCAN's, whose self-interaction tends to spread a carrier. The trapped electron's energy is taken from its orbital, as calculated in the same structure without that carrier. Not all of that study's levels are settled.", "At a charge of +1, it has 8 O at 2.39 to 2.83 Å, where Ba had 8 O at 2.67 to 2.94 Å.", "With self-interaction taken out, the study in r²SCAN traps an electron 0.92 eV from the conduction-band bottom, at a charge of 0. Methods can differ by half an eV or more on such a carrier, even on one structure.", "These further numbers aren't settled. A state at a charge of 0 isn't counted, since a carrier is bound less than in r²SCAN with its self-interaction taken out. If it is counted, then by HSE06's own states, at +1 and 0, (+1/0) lies 0.58 eV below the conduction-band bottom.", "No starting structure put a second electron into the first one's distortion, so a state with two may lie lower than any here, which would deepen its level or add one.", "HSE06 often makes so wide a gap too narrow, by a few tenths of an eV or, in the widest, by over 2 eV, so levels may lie further from one edge or both than is given, and one just inside the true gap may be missed."]}, "run_times": {"this_property": ["Our DFT code, r²SCAN single point (18 atoms, 32 k-points): 8 s on 4 vCPUs (AMD EPYC).", "Our DFT code, HSE06 single point with band energies (18 atoms, 16 k-points, bands at 1 k-point): 31 s on 16 vCPUs (AMD EPYC).", "Our DFT code, r²SCAN single point with band energies (18 atoms, 75 k-points, bands at 4 k-points): 6 s on 4 vCPUs (AMD EPYC).", "Our DFT code, r²SCAN DFPT Γ-point phonons, permittivity and Born charges with their ground state (18 atoms, 32 k-points, 32-point k-mesh for the density and further k-points of its own for the field's response): 26 s on 16 vCPUs (AMD EPYC).", "pydefect, finite-size charge corrections, 16 runs: 2 to 7 s each on 4 vCPUs, summing to 49 s.", "Its runs, timed or not, include those on the perfect crystal, and the semilocal search for the defect's structures."]}}